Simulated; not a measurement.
{"formula": "TiV6Mn2", "space_group": "C2/m", "property": "electric field gradients and quadrupole couplings", "method": {"name": "r²SCAN", "program": "dft", "known_error": "In our tests on 74 crystals, 83 quadrupole couplings of various elements lay typically 10% from the measured ones, and within 25% four times in five, though small ones can be far off."}, "notes": ["The gradients are for atoms at rest. Vzz is the tensor's principal value of largest size. A coupling is the size of eQVzz/h, for the isotope's tabulated quadrupole moment Q (Stone, IAEA, INDC(NDS)-0833, 2021). A site's number counts its element's sites in the structure's order."], "caution": "Some of these results are doubtful; see the notes after them.", "structure": {"cell": {"a": 9.488, "b": 2.915, "c": 8.943, "beta": 110.84}, "sites": [["Ti", "2a", 0, 0, 0], ["V", "4i", 0.006, 0, 0.3291], ["V", "4i", 0.3222, 0, 0.1169], ["V", "4i", 0.3299, 0, 0.4364], ["Mn", "4i", 0.3314, 0, 0.7709]], "relaxed_in": "r²SCAN", "starting_structure": "a calculated one from the Alexandria database"}, "values": {"sites": {"Ti": {"Vzz_1e21_V_per_m2": 2.0, "asymmetry": 0.47, "isotope": "49Ti", "quadrupole_coupling_size_MHz": 12.0, "highest_NQR_line_MHz": 2.51}, "V1": {"Vzz_1e21_V_per_m2": 0.97, "asymmetry": 0.42, "Vzz_axis": "at 83° to its shortest bond (to Mn)", "isotope": "51V", "quadrupole_coupling_size_MHz": 1.23, "highest_NQR_line_MHz": 0.258}, "V2": {"Vzz_1e21_V_per_m2": -1.22, "asymmetry": 0.51, "Vzz_axis": "along b", "isotope": "51V", "quadrupole_coupling_size_MHz": 1.53, "highest_NQR_line_MHz": 0.319}, "V3": {"Vzz_1e21_V_per_m2": -0.94, "asymmetry": 0.6, "Vzz_axis": "at 42° to its shortest bond (to Mn)", "isotope": "51V", "quadrupole_coupling_size_MHz": 1.18, "highest_NQR_line_MHz": 0.243}, "Mn": {"Vzz_1e21_V_per_m2": -1.03, "asymmetry": 0.66, "isotope": "55Mn", "quadrupole_coupling_size_MHz": 8.22, "highest_NQR_line_MHz": 2.3}}}, "ground_state": {"method": "r²SCAN", "program": "dft", "energy_above_hull_meV_per_atom": 38, "magnetic_order": "none"}, "notes_on_the_results": {"notes": ["By Löwdin's projections, V1's d orbitals hold 4.02 electrons, and dxy + dx²−y² − (dxz + dyz)/2 − dz² is −0.09, with z along the axis of Vzz; V2's d orbitals hold 4.04 electrons, and dxy + dx²−y² − (dxz + dyz)/2 − dz² is −0.02, with z along the axis of Vzz; V3's d orbitals hold 4.00 electrons, and dxy + dx²−y² − (dxz + dyz)/2 − dz² is −0.05, with z along the axis of Vzz. These counts move charge from anions to cations, so they compare only between sites with like neighbours, and to about 0.03 electron. A positive imbalance makes Vzz more positive, but uneven p orbitals, which aren't counted, often outweigh it.", "At Ti and Mn, a coarser mesh of k-points may change the gradient by up to a quarter, or by 0.04 × 10²¹ V/m² where it is small."]}, "run_times": {"this_property": ["r²SCAN single point with electric field gradients, 2 runs (9 atoms): 25 s (1,800 k-points) and 48 s (3,600 k-points) on 16 vCPUs (AMD EPYC).", "r²SCAN single point (9 atoms, 864 k-points): 21 s on 16 vCPUs (AMD EPYC).", "Together these used 25 vCPU-minutes."]}}